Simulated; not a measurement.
{"subject": "MgZnO₂ with Nb on 12.5% of the Mg sites (2.6×10²¹ cm⁻³)", "series": ["Dopants on 12.5% of the Mg sites of MgZnO₂ (2.6×10²¹ cm⁻³)", "Nb on Mg in MgZnO₂"], "host": {"name": "MgZnO₂", "space_group": "Pmc2_1", "conventional_vectors_ang": {"a": [-3.265, 0.0, 0.0], "b": [0.0, 5.614, 0.0], "c": [0.0, 0.0, -5.153]}, "about": "Its lattice was relaxed beforehand in our DFT code, with r²SCAN. It's an ordered model of an alloy whose real crystals are usually disordered.", "conduction_edge_at": "Γ", "valence_edge_at": "Γ"}, "cell": {"about": "One neutral dopant in a periodic cell with the undoped lattice, so the dopants form an ordered array, all of them substitutional, with no pairs, clusters or compensating defects. It doesn't show whether so much can be dissolved, or how much of it would be active in a real sample. In particular, one neutral dopant can't form a negative DX centre by taking another's electron.", "formula": "Mg7Zn8O16Nb", "nearest_dopants_apart_ang": 7.6, "vectors_ang": [[0.0, -5.614, 5.153], [0.0, 5.614, 5.153], [-6.529, 0.0, -5.153]]}, "structure": {"method": "r²SCAN in VASP 6.6.1 (our patched build), on a k-mesh of 4×4×4, shifted off Γ, with our own optimiser. PBEsol first relaxed 7 starts with no symmetry in a cell of 64 atoms: the dopant on its site, with its neighbours moved out or in, with a bond broken in either of two ways, and shaken. r²SCAN then relaxed the lowest few there, each with the symmetry that it nearly had, and the best once more with no symmetry and a bond stretched. That search was repeated in a cell of 32 atoms, where free electrons cost more, and its best form, if new, was tried too. The lowest, and up to five others that might be lower at this concentration, were then relaxed in this cell. A form with less symmetry is taken only if it's lower by about 0.03 eV. In r²SCAN, a dopant whose valence differs from the replaced atom's began with a moment, and unless one is given lost it, or was lower without it. A hybrid's own relaxation, which wasn't run, might trap a carrier that this leaves free.", "known_error": "The search can miss a lower form for a dopant with two or more spare electrons. ", "site": "Mg site, beside 4 O", "point_group": "m", "keeps_the_site's_symmetry": true, "dopant's_move_ang": 0.33, "bonds_ang": ["O 2.022", "O 2.026", "O 2.026", "O 2.159"], "moment_bohr_magnetons": 2.06, "the_replaced_atom's_bonds_ang": ["O 1.957", "O 1.957", "O 1.967", "O 1.973"], "atoms_near_the_dopant_ang": ["Nb 0.000 0.000 0.000", "O 0.000 -1.996 0.321", "O 1.746 0.989 0.281", "O -1.746 0.989 0.281", "O 0.000 -0.033 -2.158", "O 0.000 -0.050 2.687", "Zn 1.699 0.964 2.310", "Zn -1.699 0.964 2.310", "Mg 0.000 -1.993 2.303", "Mg -3.315 -0.001 -0.335", "Mg 3.315 -0.001 -0.335", "Zn 1.677 -2.864 -0.344", "Zn -1.678 -2.864 -0.344", "Zn 1.658 2.879 -0.337", "Zn -1.658 2.879 -0.337", "Zn 1.614 0.897 -2.891", "Zn -1.614 0.897 -2.891", "Mg 0.000 -1.872 -2.901", "O 3.233 -1.843 0.290", "O -3.232 -1.843 0.290", "O 0.000 3.780 0.263"]}, "lattice_strain": {"method": "r²SCAN in VASP 6.6.1 (our patched build): the doped cell's stress, less the undoped cell's and corrected for the plane waves' cutoff and the forces left on its atoms, over the host's stiffness. This is the strain that would free the cell, to first order, averaged over the dopant's orientations. It includes the free carriers' own effect. The bands below are at the undoped lattice, and the gap's further change is the undoped host's under this strain, in r²SCAN.", "known_error": "Against measured lattices, for 17 dopants in Si, Ge, diamond, GaAs, GaSb and two oxides, the median error in the strain over the dopants' density was 0.25 Å³, or 9%, with every sign right, which passed our check. In those oxides, Nb's in SrTiO₃ was 1% too large, and Sn's in In₂O₃ 37% too small. It has no layered host.", "mean_linear_strain_percent": 0.844, "by_axis_percent": {"along a": 1.626, "along b": 1.38, "along c": -0.473}, "linear_strain_over_the_dopants'_density_ang3": 3.19, "gap's_further_change_eV": -0.052}, "bands": {"method": "Each method is a self-consistent run in VASP 6.6.1 (our patched build) on the structure above, with a Gaussian smearing of 0.08 eV and no spin–orbit coupling. Our own script unfolds its orbitals by projecting them on the host's Bloch states. A doped cell's band edge is where most of the weight of the host's edge state has gone, so the dopant's own states may lie in the gap beyond it. Where the dopant splits degenerate states, an edge or valley is the mean of those that fold onto one k-point of the cell. Changes are from the same cell with no dopant, and an edge's own shift is against the mean potential at the cores of the host's atoms beyond the dopant's neighbours. A share on an atom is that of the weight within all the atoms' spheres. Carriers count as free where over half of their orbital (or 35%, if that gives a whole number of them) lies on the host's few states nearest the edge, or nearly all on its nearest dozen, and the edge itself holds some. Two filled orbitals that share one such state evenly count as one. The plane waves reach 430 eV, with the PAW files Mg_GW, Nb_sv, O_GW and Zn_GW. The undoped host's Fermi surface for that many carriers comes from fine k-meshes of its primitive cell, in the same method, at 0 K, and gives the rigid bands' values. The unfolded band's shift and slope at one pair of k-points then give the values with the dopant, and those with the same carriers in a uniform background in its place. Those points lie away from the array's Bragg planes, on HSE06's surface for the nearest of 0.5, 1, 2 or 3 carriers in the cell. An ordered array also slows an orbital just by mixing in the host's states that it folds nearby, as a random alloy wouldn't. So the slope is divided by that which the same mixture of up to 14 of the nearest would have in the rigid bands. The Fermi level and the edges keep the array's repulsion between those states, except among nearly level ones, whose mean is taken. The optical mass is ne²/ε₀ωp², with ωp unscreened, so a measured plasma edge lies lower by about √ε∞. It has no enhancement by phonons. None of these functionals has the carriers' dynamical screening, which narrows a real doped crystal's gap, and only the hybrid has part of their exchange. The absorption edge is the lowest vertical transition that the carriers don't block, whether or not it's allowed, with no excitons or band tails. The band that holds no carriers is taken to shift as its edge does. The array folds host states near the conduction edge onto each other, and the dopant's self-consistent potential mixes them. The scattering potential is the root-mean-square matrix element between those that first become nearly level, about 1.88 eV from the edge and 0.96 Å⁻¹ apart, times the cell's volume. Where a second band is nearly level at the same wavevector, the mean includes the element with it too, which may be zero by symmetry. In the Born approximation the rate of scattering between them goes as its square. It isn't a mobility, and says nothing of scattering between other states. It's left out where the dopant mixes them strongly with further levels. Levels are from the doped cell's valence edge, and their ranges are over the k-points that were run. The dopant's own are the states with over a quarter of their weight on it, within the energies that were looked at.", "known_error": "The masses missed our check against measured plasma energies: for 10 pairs of host and dopant, HSE06's median error was 32%, and the meta-GGAs' 19 to 34%. In HSE06, Mo in In₂O₃ got no mass, and counts as a miss. P in Ge was within 1%, Sn in In₂O₃ about 10% too light, C in GaAs 45% too heavy, and Nb in SrTiO₃ 65% too light. Two labs' masses for Al in ZnO themselves differ by a factor of 1.8. The rise of the absorption edge, or of the Fermi level over the valence edge, missed our check: for 10 donors in oxides and GaN, HSE06's was always above the measured one, by a median of 0.24 eV, or 82%, and the meta-GGAs' by 0.23 to 0.29 eV. It had the right order in 39 of the 41 pairs of one lab's samples that differ by over 0.05 eV. The gap's narrowing by carriers missed our check: for Si in β-Ga₂O₃ and Zn in GaAs, HSE06 gave only about 12% of that inferred from measurements, and the meta-GGAs about 5%. Which of a dopant's carriers are bound, and its own levels, weren't checked against measurements, and one dopant in a cell can't be a mixture of charge states. Mo on 6.25% of In₂O₃'s In sites has no free electrons here in HSE06, though measured Mo-doped films have 2 to 5×10²⁰ cm⁻³. In our tests on F in ZnO and Al in Si, a cutoff of 620 eV with finer grids moved the meta-GGAs' change of gap, Fermi level and mass by at most 1%. For Al in 54 atoms of Si, a finer k-mesh moved HSE06's by 3%, 1% and under 1%. The array's shape matters. For 147 dopants in two shapes of cell, scaled to one concentration, r²SCAN's change of gap differed by a median of 0.012 eV (28% of it), and for one in ten by over 0.04 eV, or more than its own size. Between two shapes of cell, for 120 donors and acceptors in r²SCAN, the dopant's effect on the Fermi level differed by a median of 0.006 eV (2% of its depth), and for one in ten by over 0.04 eV (9%). Its effect on the mass differed by under 4% of the mass for nine in ten. ", "HSE06, a screened hybrid": {"k_mesh": "3×3×3, through Γ", "spin": "It was started with a moment, and the array's moments are all parallel. An edge's level is the two spins' mean.", "outcome": "Each dopant gives 1 free electron to the host's conduction band, or 2.6×10²¹ cm⁻³.", "moment_bohr_magnetons": {"cell": 2.03, "in_the_dopant's_sphere": 1.5, "in_its_neighbours'": 0.1}, "undoped_gap_eV": 3.845, "gap_change_eV": -0.209, "conduction_edge": {"shift_eV": -0.363, "weight_kept_percent": 87, "on_the_dopant_percent": 8.7, "split_in_the_majority_spin_between": [{"shift_eV": -0.492, "weight_percent": 9}, {"shift_eV": -0.405, "weight_percent": 87}], "minority_spin_over_majority_eV": 0.084}, "valence_edge": {"shift_eV": -0.154, "weight_kept_percent": 90, "on_the_dopant_percent": 0.6, "minority_spin_over_majority_eV": 0.023}, "free_electrons": {"with_the_dopant": {"fermi_level_above_the_conduction_edge_eV": 1.657, "fermi_level_above_the_valence_edge_eV": 5.292, "absorption_edge's_rise_eV": 1.456, "optical_mass_in_electron_masses": 0.562, "unscreened_plasma_energy_eV": 2.55}, "undoped_in_a_uniform_background": {"gap_change_eV": -0.304, "fermi_level_above_the_conduction_edge_eV": 1.692, "absorption_edge's_rise_eV": 1.409, "optical_mass_in_electron_masses": 0.547, "unscreened_plasma_energy_eV": 2.58}, "undoped_with_rigid_bands": {"fermi_level_above_the_conduction_edge_eV": 1.589, "absorption_edge's_rise_eV": 1.609, "optical_mass_in_electron_masses": 0.575, "optical_mass_by_axis": {"along a": 0.566, "along b": 0.584, "along c": 0.574}, "unscreened_plasma_energy_eV": 2.52, "states_at_the_fermi_level_per_eV_cm3": 3.3e+21}}, "band_at_the_fermi_surface": {"slope_over_the_undoped_band's": 1.02, "with_only_the_seven_nearest_put_down_to_the_array": 1.02, "with_the_array's_own_slowing": 1.01, "weight_kept_percent": 96, "on_the_dopant_percent": 2.6, "mostly_in_its_shell": "d", "on_the_replaced_atom_when_undoped_percent": 1.1}, "scattering_potential_for_electrons_eV_ang3": 26.0, "impurity_bands_in_the_gap": [{"spin": "majority", "mean_eV": 3.52, "range_eV": [3.5, 3.54], "filled_percent": 100, "on_the_dopant_percent": 80, "on_its_neighbours_percent": 14, "can_hold_electrons": 1}], "dopant's_own_levels": [{"shell": "d", "lies": "in the gap", "spin": "majority", "mean_eV": 3.53, "range_eV": [3.5, 3.57], "filled_percent": 100, "on_the_dopant_percent": 80}, {"shell": "d", "lies": "in the conduction band", "spin": "majority", "mean_eV": 6.81, "range_eV": [6.38, 7.95], "filled_percent": 0, "on_the_dopant_percent": 51}], "energies_looked_at_eV": [-1.2, 7.1]}, "r²SCAN, a meta-GGA": {"k_mesh": "6×6×6, shifted off Γ", "spin": "It was started with a moment, and the array's moments are all parallel. An edge's level is the two spins' mean.", "outcome": "Each dopant gives 1 free electron to the host's conduction band, or 2.6×10²¹ cm⁻³.", "moment_bohr_magnetons": {"cell": 2.05, "in_the_dopant's_sphere": 1.48, "in_its_neighbours'": 0.11}, "undoped_gap_eV": 2.657, "gap_change_eV": 0.019, "conduction_edge": {"shift_eV": -0.121, "weight_kept_percent": 96, "on_the_dopant_percent": 3.0, "minority_spin_over_majority_eV": 0.089}, "valence_edge": {"shift_eV": -0.14, "weight_kept_percent": 89, "on_the_dopant_percent": 0.7, "minority_spin_over_majority_eV": 0.021}, "free_electrons": {"with_the_dopant": {"fermi_level_above_the_conduction_edge_eV": 1.541, "fermi_level_above_the_valence_edge_eV": 4.216, "absorption_edge's_rise_eV": 1.565, "optical_mass_in_electron_masses": 0.619, "unscreened_plasma_energy_eV": 2.43}, "undoped_in_a_uniform_background": {"gap_change_eV": -0.062, "fermi_level_above_the_conduction_edge_eV": 1.576, "absorption_edge's_rise_eV": 1.53, "optical_mass_in_electron_masses": 0.599, "unscreened_plasma_energy_eV": 2.47}, "undoped_with_rigid_bands": {"fermi_level_above_the_conduction_edge_eV": 1.563, "absorption_edge's_rise_eV": 1.579, "optical_mass_in_electron_masses": 0.601, "optical_mass_by_axis": {"along a": 0.591, "along b": 0.612, "along c": 0.599}, "unscreened_plasma_energy_eV": 2.47, "states_at_the_fermi_level_per_eV_cm3": 3.4e+21}, "rigid_bands'_change_with_spin_orbit_coupling": {"fermi_level's_depth_eV": -0.001, "optical_mass_percent": 0}}, "band_at_the_fermi_surface": {"slope_over_the_undoped_band's": 0.97, "with_only_the_seven_nearest_put_down_to_the_array": 0.97, "with_the_array's_own_slowing": 0.96, "weight_kept_percent": 95, "on_the_dopant_percent": 3.0, "mostly_in_its_shell": "d", "on_the_replaced_atom_when_undoped_percent": 1.0}, "scattering_potential_for_electrons_eV_ang3": 21.0, "dopant's_own_levels": [{"shell": "d", "lies": "in the conduction band", "spin": "majority", "mean_eV": 3.35, "range_eV": [3.27, 3.46], "filled_percent": 100, "on_the_dopant_percent": 78}, {"shell": "d", "lies": "in the conduction band", "spin": "majority", "mean_eV": 5.51, "range_eV": [5.03, 7.08], "filled_percent": 0, "on_the_dopant_percent": 53}, {"shell": "d", "lies": "in the conduction band", "spin": "minority", "mean_eV": 5.93, "range_eV": [5.42, 7.38], "filled_percent": 0, "on_the_dopant_percent": 59}], "energies_looked_at_eV": [-1.2, 6.2]}, "TASK, a meta-GGA made for band gaps": {"k_mesh": "6×6×6, shifted off Γ", "spin": "It was started with a moment, and the array's moments are all parallel. An edge's level is the two spins' mean.", "outcome": "Each dopant gives 1 free electron to the host's conduction band, or 2.6×10²¹ cm⁻³.", "moment_bohr_magnetons": {"cell": 2.12, "in_the_dopant's_sphere": 1.58, "in_its_neighbours'": 0.01}, "undoped_gap_eV": 3.776, "gap_change_eV": -0.124, "conduction_edge": {"shift_eV": -0.262, "weight_kept_percent": 55, "on_the_dopant_percent": 25.0, "split_in_the_majority_spin_between": [{"shift_eV": -0.418, "weight_percent": 39}, {"shift_eV": -0.351, "weight_percent": 55}], "minority_spin_over_majority_eV": 0.178}, "valence_edge": {"shift_eV": -0.139, "weight_kept_percent": 89, "on_the_dopant_percent": 0.6, "minority_spin_over_majority_eV": 0.02}, "free_electrons": {"with_the_dopant": {"fermi_level_above_the_conduction_edge_eV": 1.474, "fermi_level_above_the_valence_edge_eV": 5.126, "absorption_edge's_rise_eV": 1.353, "optical_mass_in_electron_masses": 0.613, "unscreened_plasma_energy_eV": 2.44}, "undoped_in_a_uniform_background": {"gap_change_eV": -0.184, "fermi_level_above_the_conduction_edge_eV": 1.511, "absorption_edge's_rise_eV": 1.34, "optical_mass_in_electron_masses": 0.593, "unscreened_plasma_energy_eV": 2.48}, "undoped_with_rigid_bands": {"fermi_level_above_the_conduction_edge_eV": 1.484, "absorption_edge's_rise_eV": 1.498, "optical_mass_in_electron_masses": 0.599, "optical_mass_by_axis": {"along a": 0.585, "along b": 0.621, "along c": 0.593}, "unscreened_plasma_energy_eV": 2.47, "states_at_the_fermi_level_per_eV_cm3": 3.4e+21}}, "band_at_the_fermi_surface": {"slope_over_the_undoped_band's": 0.98, "with_only_the_seven_nearest_put_down_to_the_array": 0.97, "with_the_array's_own_slowing": 0.97, "weight_kept_percent": 95, "on_the_dopant_percent": 3.7, "mostly_in_its_shell": "d", "on_the_replaced_atom_when_undoped_percent": 0.8}, "scattering_potential_for_electrons_eV_ang3": 29.0, "dopant's_own_levels": [{"shell": "d", "lies": "in the gap", "spin": "majority", "mean_eV": 3.53, "range_eV": [3.5, 3.56], "filled_percent": 100, "on_the_dopant_percent": 79}, {"shell": "d", "lies": "in the conduction band", "spin": "majority", "mean_eV": 5.88, "range_eV": [5.5, 7.19], "filled_percent": 0, "on_the_dopant_percent": 62}, {"shell": "d", "lies": "in the conduction band", "spin": "minority", "mean_eV": 6.82, "range_eV": [6.11, 8.43], "filled_percent": 0, "on_the_dopant_percent": 61}], "energies_looked_at_eV": [-1.1, 7.2]}, "LAK, a meta-GGA made for gaps and bonding": {"k_mesh": "6×6×6, shifted off Γ", "spin": "It was started with a moment, and the array's moments are all parallel. An edge's level is the two spins' mean.", "outcome": "Each dopant gives 1 free electron to the host's conduction band, or 2.6×10²¹ cm⁻³.", "moment_bohr_magnetons": {"cell": 2.06, "in_the_dopant's_sphere": 1.5, "in_its_neighbours'": 0.13}, "undoped_gap_eV": 2.852, "gap_change_eV": 0.054, "conduction_edge": {"shift_eV": -0.083, "weight_kept_percent": 95, "on_the_dopant_percent": 3.3, "minority_spin_over_majority_eV": 0.096}, "valence_edge": {"shift_eV": -0.138, "weight_kept_percent": 89, "on_the_dopant_percent": 0.7, "minority_spin_over_majority_eV": 0.02}, "free_electrons": {"with_the_dopant": {"fermi_level_above_the_conduction_edge_eV": 1.526, "fermi_level_above_the_valence_edge_eV": 4.432, "absorption_edge's_rise_eV": 1.582, "optical_mass_in_electron_masses": 0.615, "unscreened_plasma_energy_eV": 2.44}, "undoped_in_a_uniform_background": {"gap_change_eV": -0.029, "fermi_level_above_the_conduction_edge_eV": 1.561, "absorption_edge's_rise_eV": 1.545, "optical_mass_in_electron_masses": 0.595, "unscreened_plasma_energy_eV": 2.48}, "undoped_with_rigid_bands": {"fermi_level_above_the_conduction_edge_eV": 1.553, "absorption_edge's_rise_eV": 1.566, "optical_mass_in_electron_masses": 0.596, "optical_mass_by_axis": {"along a": 0.587, "along b": 0.606, "along c": 0.595}, "unscreened_plasma_energy_eV": 2.47, "states_at_the_fermi_level_per_eV_cm3": 3.4e+21}}, "band_at_the_fermi_surface": {"slope_over_the_undoped_band's": 0.97, "with_only_the_seven_nearest_put_down_to_the_array": 0.97, "with_the_array's_own_slowing": 0.96, "weight_kept_percent": 96, "on_the_dopant_percent": 3.0, "mostly_in_its_shell": "d", "on_the_replaced_atom_when_undoped_percent": 1.1}, "scattering_potential_for_electrons_eV_ang3": 21.0, "dopant's_own_levels": [{"shell": "d", "lies": "in the conduction band", "spin": "majority", "mean_eV": 3.23, "range_eV": [3.2, 3.34], "filled_percent": 100, "on_the_dopant_percent": 79}, {"shell": "d", "lies": "in the conduction band", "spin": "majority", "mean_eV": 5.64, "range_eV": [5.15, 7.45], "filled_percent": 0, "on_the_dopant_percent": 56}, {"shell": "d", "lies": "in the conduction band", "spin": "minority", "mean_eV": 6.11, "range_eV": [5.58, 7.62], "filled_percent": 0, "on_the_dopant_percent": 60}], "energies_looked_at_eV": [-1.2, 6.4]}, "agreement": "The methods agree on the number of free carriers. At the undoped lattice the gap narrows in HSE06 and TASK, and widens in r²SCAN and LAK. Against the rigid bands', the optical mass changes by no more than 8% in HSE06, r²SCAN, TASK and LAK."}, "run_times": ["PBEsol relaxation of a doped cell in VASP, 14 runs (32 to 64 atoms): 184 to 1,761 s each on 8 vCPUs (AMD EPYC, Intel Xeon).", "r²SCAN relaxation of a doped cell in VASP, 7 runs (32 to 64 atoms): 810 to 3,570 s each on 32 vCPUs (AMD EPYC, Intel Xeon).", "r²SCAN stress of the doped cell in VASP (32 atoms): 1,285 s on 32 vCPUs (Intel Xeon).", "r²SCAN stress of the undoped cell in VASP (32 atoms): 444 s on 32 vCPUs (AMD EPYC).", "r²SCAN bands of the doped cell in VASP (32 atoms): 847 s on 32 vCPUs (AMD EPYC).", "r²SCAN bands of the undoped cell in VASP (32 atoms): 404 s on 32 vCPUs (AMD EPYC).", "r²SCAN bands of the undoped cell with carriers in a uniform background in VASP (32 atoms): 374 s on 32 vCPUs (Intel Xeon).", "TASK bands of the doped cell in VASP (32 atoms): 1,166 s on 32 vCPUs (AMD EPYC).", "TASK bands of the undoped cell in VASP (32 atoms): 360 s on 32 vCPUs (AMD EPYC).", "TASK bands of the undoped cell with carriers in a uniform background in VASP (32 atoms): 343 s on 32 vCPUs (AMD EPYC).", "LAK bands of the doped cell in VASP (32 atoms): 1,136 s on 32 vCPUs (AMD EPYC).", "LAK bands of the undoped cell in VASP (32 atoms): 574 s on 32 vCPUs (Intel Xeon).", "LAK bands of the undoped cell with carriers in a uniform background in VASP (32 atoms): 384 s on 32 vCPUs (AMD EPYC).", "HSE06 bands of the doped cell in VASP (32 atoms): 4,943 s on 32 vCPUs (AMD EPYC).", "HSE06 bands of the undoped cell in VASP (32 atoms): 1,768 s on 32 vCPUs (Intel Xeon).", "HSE06 bands of the undoped cell with carriers in a uniform background in VASP (32 atoms): 2,366 s on 32 vCPUs (AMD EPYC)."]}